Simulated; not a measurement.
{"formula": "Ir2S3", "space_group": "Pbcn", "property": "relaxed structure and ground state", "method": {"name": "AM05", "program": "VASP 6.6.1", "in_general": "The crystal is relaxed with density functional theory in VASP, a plane-wave PAW code, using AM05, a GGA functional, with spin. DFT starts from a learned potential's guess (PET-MAD or PET-OMat) where that lies near the starting structure, and from the starting structure too where the guess goes far. A few collinear magnetic orders are tried wherever a moment survives, and the relaxation keeps the starting symmetry unless such an order lowers it. All this is at 0 K, for perfectly ordered crystals, without zero-point energy, spin–orbit coupling, a Hubbard U or long-range dispersion forces. VASP gives the energies, forces and stresses, and our own optimiser moves the atoms and the cell, with the stress corrected for the finite cutoff."}, "structure": {"cell": {"a": 8.413, "b": 5.985, "c": 6.108}, "sites": [["Ir", "8d", 0.1085, 0.2492, 0.0296], ["S", "4c", 0, 0.5433, 0.25], ["S", "8d", 0.15, 0.1094, 0.3905]], "relaxed_in": "AM05", "starting_structure": "a calculated one from the Materials Project", "before_relaxation": {"space_group": "Pbcn", "cell": {"a": 8.514, "b": 6.04, "c": 6.175}, "sites": [["Ir", "8d", 0.108, 0.2492, 0.0296], ["S", "4c", 0, 0.5447, 0.25], ["S", "8d", 0.1501, 0.1094, 0.3911]]}}, "values": {"volume_Å3_per_atom": 15.38, "density_g_per_cm3": 10.38, "band_gap_eV": 0.8, "least_direct_gap_eV": 0.88, "magnetic_order": "none"}, "notes_on_the_results": {"notes": ["Relaxed Ir₂S₃: space group Pbcn, 20 atoms in the primitive cell, 15.38 Å³ per atom, 10.38 g/cm³", "Neighbours: Ir has 6 S at 2.30 to 2.40 Å [IrS₆ octahedron, angles 78 to 109°]. S1 has 4 Ir (2 at 2.30 and 2 at 2.40 Å). S2 has 4 Ir (1 at 2.33, 1 at 2.36 and 2 at 2.38 Å). The shortest Ir–Ir distance is 3.25 Å.", "Elemental S couldn't be calculated in AM05, so there is no formation energy.", "Magnetism: no moments survive from a start with parallel spins.", "Band gap (AM05): 0.80 eV, indirect, from Γ to a point near k = (0, 0.29, 0). At their nearest, the two edges' k-points lie 0.30 Å⁻¹ apart. The least direct gap is 0.88 eV, at Γ. Here k is in the reciprocal axes of the conventional cell."]}, "run_times": {"this_calculation": ["VASP, AM05 single point, 3 runs (20 atoms): from 54 s (3×3×3 k-mesh, spin-polarised, light settings) to 2.5 min (72 k-points) on 32 vCPUs (AMD EPYC), summing to 5.4 min.", "The learned potential PET-OMat, finite-difference Hessian to precondition DFT's relaxation (20 atoms): 9 s on 4 vCPUs (Intel Xeon).", "VASP, AM05 relaxation (20 atoms, 36 k-points, 4 steps): 2.1 min on 32 vCPUs (AMD EPYC).", "VASP, AM05 single point with band energies (20 atoms, 72 k-points, bands at 119 k-points): 20 min on 32 vCPUs (AMD EPYC).", "Together these used 15 vCPU-hours."]}}